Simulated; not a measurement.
{"series": "Core levels after adsorption of compounds of In on amorphous InGaZnO₄ with 6.9 OH per nm²", "what_changes": "the ligands", "about": "These values are gathered from the members' own records, and the series may have further members that aren't given here. A pair of members is compared in the methods that have both. The methods disagree on it if two put it in opposite orders, each by more than any stated margin, and it's otherwise too close to tell if one is within that margin. Signs are counted likewise. A percentage is null where the mean size is within the margin. Agreement between methods doesn't show that they're right.", "quantities": [{"quantity": "In 3d5/2 binding energy from the clean face's vacuum level, in eV", "methods_and_checks": ["Plane-wave PAW DFT in VASP 6.6.1, as the difference of total energies with and without a core hole, corrected on a surface for the hole's periodic images. Each functional takes the same structure, which r²SCAN+rVV10 in our DFT code relaxed, mostly from a learned potential's proposal. Each element's binding energies are tied to one measured line, so the functionals' agreement on their size shows little, and it's their changes between members that test them. The runs have a frozen core, and on our test molecules r²SCAN's 2p shifts of Al, Si, P and S were on average 6 to 7% larger than all-electron PySCF's, by up to 0.6 eV, and some metals' were off by as large a share or more. A small shift whose initial- and final-state parts nearly cancel can be off by a larger one. A member with unlike atoms of an element gives the sort that its note names. Unless the quantity names an element, that atom can be of another element from one member to the next, as the one that binds comes first. Outside metals each face has its own zero, its vacuum level, so a change of binding energy between faces includes that of their potentials, and spectra wouldn't show it as it stands. Members can differ in their site and coverage, and their own records have the known errors."], "members": [{"member": "InCl3", "note": "3d5/2 of In in InCl3, bonded to 3 Cl, and to 2 O of the surface; its own record has a doubt; its sort is unchecked against measurements", "r²SCAN": 450.32, "HSE06": 450.41, "PBEsol": 450.12}, {"member": "InCp", "note": "3d5/2 of In in InCp, bonded to 2 O of the surface; its own record has a doubt; its sort is unchecked against measurements", "r²SCAN": 449.54, "HSE06": 449.6, "PBEsol": 449.46}, {"member": "InEt3", "note": "3d5/2 of In in InEt3, bonded to 3 C, and to O of the surface; its sort is unchecked against measurements", "r²SCAN": 448.36, "HSE06": 448.4, "PBEsol": 448.28}, {"member": "InMe2(dmp)", "note": "3d5/2 of In in InMe2(dmp), bonded to 3 C, and to O of the surface; its own record has a doubt; its sort is unchecked against measurements", "r²SCAN": 448.55, "HSE06": 448.58, "PBEsol": 448.5}, {"member": "In(NMe2)3", "note": "3d5/2 of In in In(NMe2)3, bonded to 3 N, and to O of the surface; its sort is unchecked against measurements", "r²SCAN": 450.16, "HSE06": 450.28, "PBEsol": 449.98}], "agreement": {"margin": 0.1, "all methods": {"on_each_member's_sign": {"agree": 5, "disagree": 0}, "on_each_pair's_order": {"agree": 10, "disagree": 0}}, "HSE06 against r²SCAN": {"on_each_member's_sign": {"agree": 5, "disagree": 0}, "on_each_pair's_order": {"agree": 10, "disagree": 0}, "mean_difference": 0.068, "mean_absolute_difference_as_percent_of_the_mean_size": 0.0, "mean_absolute_difference_in_changes_between_members_as_percent_of_their_mean_size": 4.2}, "PBEsol against r²SCAN": {"on_each_member's_sign": {"agree": 5, "disagree": 0}, "on_each_pair's_order": {"agree": 10, "disagree": 0}, "mean_difference": -0.118, "mean_absolute_difference_as_percent_of_the_mean_size": 0.0, "mean_absolute_difference_in_changes_between_members_as_percent_of_their_mean_size": 7.2}}}, {"quantity": "shift of the named atom's line from the free molecule's, in eV", "methods_and_checks": ["Plane-wave PAW DFT in VASP 6.6.1, as the difference of total energies with and without a core hole, corrected on a surface for the hole's periodic images. Each functional takes the same structure, which r²SCAN+rVV10 in our DFT code relaxed, mostly from a learned potential's proposal. Each element's binding energies are tied to one measured line, so the functionals' agreement on their size shows little, and it's their changes between members that test them. The runs have a frozen core, and on our test molecules r²SCAN's 2p shifts of Al, Si, P and S were on average 6 to 7% larger than all-electron PySCF's, by up to 0.6 eV, and some metals' were off by as large a share or more. A small shift whose initial- and final-state parts nearly cancel can be off by a larger one. A member with unlike atoms of an element gives the sort that its note names. Unless the quantity names an element, that atom can be of another element from one member to the next, as the one that binds comes first. Outside metals each face has its own zero, its vacuum level, so a change of binding energy between faces includes that of their potentials, and spectra wouldn't show it as it stands. Members can differ in their site and coverage, and their own records have the known errors."], "members": [{"member": "InCl3", "note": "3d5/2 of In in InCl3, bonded to 3 Cl, and to 2 O of the surface; counted from free InCl3's In bonded to 3 Cl; its own record has a doubt; its sort is unchecked against measurements", "r²SCAN": -2.98, "HSE06": -2.93, "PBEsol": -3.04}, {"member": "InCp", "note": "3d5/2 of In in InCp, bonded to 2 O of the surface; counted from free InCp's In bonded to 5 C; its own record has a doubt; its sort is unchecked against measurements", "r²SCAN": -1.11, "HSE06": -1.05, "PBEsol": -1.19}, {"member": "InEt3", "note": "3d5/2 of In in InEt3, bonded to 3 C, and to O of the surface; counted from free InEt3's In bonded to 3 C; its sort is unchecked against measurements", "r²SCAN": -1.77, "HSE06": -1.73, "PBEsol": -1.85}, {"member": "InMe2(dmp)", "note": "3d5/2 of In in InMe2(dmp), bonded to 3 C, and to O of the surface; counted from free InMe2(dmp)'s In bonded to 3 C and N; its own record has a doubt; its sort is unchecked against measurements", "r²SCAN": -0.61, "HSE06": -0.58, "PBEsol": -0.66}, {"member": "In(NMe2)3", "note": "3d5/2 of In in In(NMe2)3, bonded to 3 N, and to O of the surface; counted from free In(NMe2)3's In bonded to 3 N; its sort is unchecked against measurements", "r²SCAN": 0.06, "HSE06": 0.06, "PBEsol": -0.09}], "agreement": {"margin": 0.1, "all methods": {"on_each_member's_sign": {"agree": 4, "disagree": 0, "too_close_to_tell": 1}, "on_each_pair's_order": {"agree": 10, "disagree": 0}}, "HSE06 against r²SCAN": {"on_each_member's_sign": {"agree": 4, "disagree": 0, "too_close_to_tell": 1}, "on_each_pair's_order": {"agree": 10, "disagree": 0}, "mean_difference": 0.036, "mean_absolute_difference_as_percent_of_the_mean_size": 2.8, "mean_absolute_difference_in_changes_between_members_as_percent_of_their_mean_size": 1.9}, "PBEsol against r²SCAN": {"on_each_member's_sign": {"agree": 4, "disagree": 0, "too_close_to_tell": 1}, "on_each_pair's_order": {"agree": 10, "disagree": 0}, "mean_difference": -0.084, "mean_absolute_difference_as_percent_of_the_mean_size": 6.4, "mean_absolute_difference_in_changes_between_members_as_percent_of_their_mean_size": 3.0}}}, {"quantity": "shift from the substrate's own line, of a surface atom that the species has changed, in eV", "methods_and_checks": ["Plane-wave PAW DFT in VASP 6.6.1, as the difference of total energies with and without a core hole, corrected on a surface for the hole's periodic images. Each functional takes the same structure, which r²SCAN+rVV10 in our DFT code relaxed, mostly from a learned potential's proposal. Each element's binding energies are tied to one measured line, so the functionals' agreement on their size shows little, and it's their changes between members that test them. The runs have a frozen core, and on our test molecules r²SCAN's 2p shifts of Al, Si, P and S were on average 6 to 7% larger than all-electron PySCF's, by up to 0.6 eV, and some metals' were off by as large a share or more. A small shift whose initial- and final-state parts nearly cancel can be off by a larger one. A member with unlike atoms of an element gives the sort that its note names. Unless the quantity names an element, that atom can be of another element from one member to the next, as the one that binds comes first. Outside metals each face has its own zero, its vacuum level, so a change of binding energy between faces includes that of their potentials, and spectra wouldn't show it as it stands. Members can differ in their site and coverage, and their own records have the known errors."], "members": [{"member": "InCl3", "note": "3d5/2 of surface In bonded to 4 O, and to Cl of the species; its own record has a doubt; its sort is unchecked against measurements", "r²SCAN": 0.78, "HSE06": 0.8, "PBEsol": 0.75}, {"member": "InCp", "note": "1s of surface O bonded to H and Ga, and to In of the species; the mean of 1 at 1.86 and 1 at 2.30 in r²SCAN; its own record has a doubt; its sort is unchecked against measurements", "r²SCAN": 2.08, "HSE06": 2.07, "PBEsol": 1.96}, {"member": "InEt3", "note": "1s of surface O bonded to H and Ga, and to In of the species; its sort is unchecked against measurements", "r²SCAN": 2.0, "HSE06": 2.02, "PBEsol": 1.84}, {"member": "InMe2(dmp)", "note": "2p3/2 of surface Zn bonded to 3 O, and to N of the species; its own record has a doubt; its sort is unchecked against measurements", "r²SCAN": 0.19, "HSE06": 0.2, "PBEsol": 0.18}, {"member": "In(NMe2)3", "note": "1s of surface O bonded to H and Ga, and to In of the species; its sort is unchecked against measurements", "r²SCAN": 1.6, "HSE06": 1.61, "PBEsol": 1.45}], "agreement": {"margin": 0.1, "all methods": {"on_each_member's_sign": {"agree": 5, "disagree": 0}, "on_each_pair's_order": {"agree": 9, "disagree": 0, "too_close_to_tell": 1}}, "HSE06 against r²SCAN": {"on_each_member's_sign": {"agree": 5, "disagree": 0}, "on_each_pair's_order": {"agree": 9, "disagree": 0, "too_close_to_tell": 1}, "mean_difference": 0.01, "mean_absolute_difference_as_percent_of_the_mean_size": 1.1, "mean_absolute_difference_in_changes_between_members_as_percent_of_their_mean_size": 1.4}, "PBEsol against r²SCAN": {"on_each_member's_sign": {"agree": 5, "disagree": 0}, "on_each_pair's_order": {"agree": 9, "disagree": 0, "too_close_to_tell": 1}, "mean_difference": -0.094, "mean_absolute_difference_as_percent_of_the_mean_size": 7.1, "mean_absolute_difference_in_changes_between_members_as_percent_of_their_mean_size": 8.4}}}, {"quantity": "C 1s binding energy from the clean face's vacuum level, in eV", "methods_and_checks": ["Plane-wave PAW DFT in VASP 6.6.1, as the difference of total energies with and without a core hole, corrected on a surface for the hole's periodic images. Each functional takes the same structure, which r²SCAN+rVV10 in our DFT code relaxed, mostly from a learned potential's proposal. Each element's binding energies are tied to one measured line, so the functionals' agreement on their size shows little, and it's their changes between members that test them. The runs have a frozen core, and on our test molecules r²SCAN's 2p shifts of Al, Si, P and S were on average 6 to 7% larger than all-electron PySCF's, by up to 0.6 eV, and some metals' were off by as large a share or more. A small shift whose initial- and final-state parts nearly cancel can be off by a larger one. A member with unlike atoms of an element gives the sort that its note names. Unless the quantity names an element, that atom can be of another element from one member to the next, as the one that binds comes first. Outside metals each face has its own zero, its vacuum level, so a change of binding energy between faces includes that of their potentials, and spectra wouldn't show it as it stands. Members can differ in their site and coverage, and their own records have the known errors."], "members": [{"member": "InCp", "note": "1s of C in InCp, bonded to H and 2 C, and to Ga of the surface; its own record has a doubt; its sort is unchecked against measurements", "r²SCAN": 288.61, "HSE06": 288.66, "PBEsol": 288.67}, {"member": "InEt3", "note": "1s of C in InEt3, bonded to 2 H, C and In; its sort is unchecked against measurements", "r²SCAN": 288.11, "HSE06": 288.19, "PBEsol": 288.18}, {"member": "InMe2(dmp)", "note": "1s of C in InMe2(dmp), bonded to 3 H and N; its own record has a doubt; its sort is unchecked against measurements", "r²SCAN": 290.42, "HSE06": 290.5, "PBEsol": 290.32}, {"member": "In(NMe2)3", "note": "1s of C in In(NMe2)3, bonded to 3 H and N; its sort is unchecked against measurements", "r²SCAN": 290.65, "HSE06": 290.74, "PBEsol": 290.51}], "agreement": {"margin": 0.1, "all methods": {"on_each_member's_sign": {"agree": 4, "disagree": 0}, "on_each_pair's_order": {"agree": 6, "disagree": 0}}, "HSE06 against r²SCAN": {"on_each_member's_sign": {"agree": 4, "disagree": 0}, "on_each_pair's_order": {"agree": 6, "disagree": 0}, "mean_difference": 0.075, "mean_absolute_difference_as_percent_of_the_mean_size": 0.0, "mean_absolute_difference_in_changes_between_members_as_percent_of_their_mean_size": 1.3}, "PBEsol against r²SCAN": {"on_each_member's_sign": {"agree": 4, "disagree": 0}, "on_each_pair's_order": {"agree": 6, "disagree": 0}, "mean_difference": -0.0275, "mean_absolute_difference_as_percent_of_the_mean_size": 0.0, "mean_absolute_difference_in_changes_between_members_as_percent_of_their_mean_size": 8.4}}}, {"quantity": "N 1s binding energy from the clean face's vacuum level, in eV", "methods_and_checks": ["Plane-wave PAW DFT in VASP 6.6.1, as the difference of total energies with and without a core hole, corrected on a surface for the hole's periodic images. Each functional takes the same structure, which r²SCAN+rVV10 in our DFT code relaxed, mostly from a learned potential's proposal. Each element's binding energies are tied to one measured line, so the functionals' agreement on their size shows little, and it's their changes between members that test them. The runs have a frozen core, and on our test molecules r²SCAN's 2p shifts of Al, Si, P and S were on average 6 to 7% larger than all-electron PySCF's, by up to 0.6 eV, and some metals' were off by as large a share or more. A small shift whose initial- and final-state parts nearly cancel can be off by a larger one. A member with unlike atoms of an element gives the sort that its note names. Unless the quantity names an element, that atom can be of another element from one member to the next, as the one that binds comes first. Outside metals each face has its own zero, its vacuum level, so a change of binding energy between faces includes that of their potentials, and spectra wouldn't show it as it stands. Members can differ in their site and coverage, and their own records have the known errors."], "members": [{"member": "InMe2(dmp)", "note": "1s of N in InMe2(dmp), bonded to 3 C, and to Zn of the surface; its own record has a doubt; its sort is unchecked against measurements", "r²SCAN": 404.83, "HSE06": 404.93, "PBEsol": 404.93}, {"member": "In(NMe2)3", "note": "1s of N in In(NMe2)3, bonded to 2 C and In, and to Ga of the surface; its sort is unchecked against measurements", "r²SCAN": 403.9, "HSE06": 404.02, "PBEsol": 403.99}], "agreement": {"margin": 0.1, "all methods": {"on_each_member's_sign": {"agree": 2, "disagree": 0}, "on_each_pair's_order": {"agree": 1, "disagree": 0}}, "HSE06 against r²SCAN": {"on_each_member's_sign": {"agree": 2, "disagree": 0}, "on_each_pair's_order": {"agree": 1, "disagree": 0}, "mean_difference": 0.11, "mean_absolute_difference_as_percent_of_the_mean_size": 0.0, "mean_absolute_difference_in_changes_between_members_as_percent_of_their_mean_size": 2.2}, "PBEsol against r²SCAN": {"on_each_member's_sign": {"agree": 2, "disagree": 0}, "on_each_pair's_order": {"agree": 1, "disagree": 0}, "mean_difference": 0.095, "mean_absolute_difference_as_percent_of_the_mean_size": 0.0, "mean_absolute_difference_in_changes_between_members_as_percent_of_their_mean_size": 1.1}}}]}